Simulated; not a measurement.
{"formula": "(NH4)2CrF5·6H2O", "space_group": "P-3c1", "property": "magnetic ordering temperature, exchange couplings and magnons", "method": {"name": "r²SCAN+U+rVV10 (U = 1 eV on Cr) fit to collinear orders' energies, with a classical Monte Carlo", "program": "The DFT code and UppASD 6.0.2", "known_error": "On oxides and fluorides with a U it was mostly too low, and came within a quarter of the measured ordering temperature for 7 of 9 in our first test but only 1 of 11 in a second, where it gave 0.1 to 2 times the measured one, and it was far too high for a ferromagnetic iodide."}, "notes": ["These values belong to the calculated collinear order, which may well not be the real one, and another order would have others.", "The couplings are from the energies of collinear orders, with the relaxed crystal held. 9 runs were made, in cells of up to 136 atoms. The k-meshes have 8 to 16 points.", "The model leaves out anisotropy, which can hold a collinear order against a small gain.", "The Curie–Weiss temperature is much rougher than an ordering temperature, and can have the wrong sign where couplings compete.", "A coupling's neighbours are the number of such pairs that an atom of its first site has, on average.", "With the same couplings, quantum spins S would have mean-field and Curie–Weiss temperatures (S + 1)/S times as large as these classical ones.", "With a U the couplings and magnons may still be too strong. Classical spins order too low, which can hide that in the temperature.", "The remaining notes are on the crystal's structure and ground state.", "In our tests on oxides, the gap in r²SCAN with a U missed measured ones by 0.5 eV on average, and was about as often too wide as too narrow.", "r²SCAN+U+rVV10 can choose the wrong magnetic order, or give one to a crystal that really has none."], "caution": "Some of these results are doubtful; see the notes after them.", "structure": {"cell": {"a": 6.799, "c": 13.342}, "sites": [["N", "4d", "1/3", "2/3", 0.1744], ["H", "4d", "1/3", "2/3", 0.0971], ["H", "12g", 0.115, 0.2564, 0.3452], ["H", "12g", 0.176, 0.4189, 0.9389], ["H", "12g", 0.2059, 0.5109, 0.2003], ["Cr", "2b", 0, 0, 0], ["O", "12g", 0.0744, 0.2631, 0.9116], ["F", "4d", "1/3", "2/3", 0.4701], ["F", "6f", 0.2683, 0, 0.25]], "relaxed_in": "r²SCAN+U+rVV10 (U = 1 eV on Cr)", "starting_structure": "a measured one from the Crystallography Open Database"}, "values": {"curie_temperature_K": null, "mean_field_temperature_K": null, "curie_weiss_temperature_K": -0.15, "model_keeps_the_order": false, "magnon_bandwidth_meV": null, "mean_spins_with_what_they_induce_μB": {"Cr": 3.0}, "chief_couplings": [{"pair": "Cr–Cr", "distance_Å": 6.67, "neighbours": 2, "J_meV": -0.02}, {"pair": "Cr–Cr", "distance_Å": 6.8, "neighbours": 6, "J_meV": 0.0}]}, "ground_state": {"method": "r²SCAN+U+rVV10", "program": "dft", "energy_above_hull_meV_per_atom": 4, "magnetic_order": "ferromagnetic", "kind_of_order_is_decided_in_this_method": false}, "notes_on_the_results": {"notes": ["They are fitted to E = −Σ J e·e over pairs of unit vectors, so a positive J favours parallel spins. There are 2 couplings, out to 6.8 Å, which take in those of longer bonds. The fit misses the energies by 0.00 meV per spin, where those energies span 0.04 meV per spin.", "All of one atom's couplings add up to: Cr −0.04 meV.", "Cooled in UppASD, the model ends in a spiral with a period of about 8.1 Å, 0.04 meV per spin below this order. In that state the Cr–Cr pairs at 6.67 Å that are parallel in this order have a mean cosine of −1.00, and the Cr–Cr pairs at 6.80 Å that are parallel in this order have a mean cosine of −0.50.", "In a classical Monte Carlo (UppASD) the cooled state orders at 0.04 K, against 0.15 K in mean field. Since that state isn't the collinear order that was calculated, neither of its temperatures is given as a value.", "The remaining notes are on the crystal's structure and ground state.", "Its volume ends 5% smaller than in the measured structure from which it began. The calculation leaves out thermal and zero-point expansion.", "The crystal's relaxation began in space group C2/c with 68 atoms in the primitive cell, and ended within 0.03 Å of the higher symmetry of space group P-3c1.", "The magnetic order is undecided, since the lowest states are too close to rank with confidence."]}, "run_times": {"this_property": ["r²SCAN+U+rVV10 single point, 9 runs (spin-polarised): from 13 s (68 atoms, 16 k-points) to 41 s (136 atoms, 12 k-points) on 16 vCPUs (AMD EPYC), summing to 3.6 min.", "UppASD, classical Heisenberg Monte Carlo temperature scan with the model's ground state (2 spins and 8 couplings per cell, supercells of some thousands of spins): 17 s on 16 vCPUs (Intel Xeon).", "Together these used 63 vCPU-minutes."]}}